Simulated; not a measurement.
{"formula": "Bi6HfO8(PO4)2", "space_group": "C2", "property": "point defect", "of": {"defect": "Ce on Bi's site", "site": ["Bi", "4c", 0.1654, 0.4974, 0.6786]}, "method": {"name": "r²SCAN supercell at one k-point, searched from several starting structures in PBEsol, corrected for its size, and set against HSE06's band edges", "program": "VASP 6.6.1, with our DFT code for the band edges and the permittivity, and pydefect 0.10.1 for the correction", "known_error": "Levels of a 4f shell weren't checked against measurement, but in r²SCAN Eu's lay 1.1 and 2.9 eV nearer the valence band, in two crystals, than an empirical model of spectra puts them; formation energies were 0.5 eV off for Schottky and Frenkel pairs, nearly all in halides, and a like calculation of neutral oxygen vacancies was 0.8 eV off."}, "notes": ["The band edges are HSE06's, by our DFT code, 4.1 eV apart. Aligned by the mean electrostatic potential, HSE06's valence-band top lies 0.53 eV below r²SCAN's, and its conduction-band bottom 0.22 eV above r²SCAN's, whose gap is 3.36 eV with the supercell's settings. These values leave out spin–orbit coupling, which narrows the ground state's gap by 0.35 eV. Unless it is said below, a deep level stays put while those edges move, so its depth changes by that edge's shift.", "Only the nearest neighbours are listed, so longer bonds may be left out.", "The remaining notes are on the crystal's structure and ground state.", "With spin–orbit coupling a gap in r²SCAN is usually too narrow, so it needn't be nearer the real one than the gap without."], "caution": "Some of these results are doubtful; see the notes after them.", "structure": {"cell": {"a": 15.581, "b": 5.458, "c": 11.429, "beta": 132.78}, "sites": [["Bi", "4c", 0.0089, 0, 0.3503], ["Bi", "4c", 0.1654, 0.4974, 0.6786], ["Bi", "4c", 0.1799, 0.5556, 0.0174], ["Hf", "2a", 0, 0.9827, 0], ["P", "4c", 0.1326, 0.4794, 0.2774], ["O", "2b", 0, 0.2493, 0.5], ["O", "2b", 0, 0.7638, 0.5], ["O", "4c", 0.0507, 0.6972, 0.166], ["O", "4c", 0.0683, 0.2427, 0.172], ["O", "4c", 0.1383, 0.4644, 0.4144], ["O", "4c", 0.1465, 0.7367, 0.8189], ["O", "4c", 0.1474, 0.2304, 0.8142], ["O", "4c", 0.1529, 0.9294, 0.058], ["O", "4c", 0.2486, 0.5017, 0.318]], "relaxed_in": "r²SCAN", "starting_structure": "a guess, made by putting other elements into another crystal's structure, and relaxing or resizing it with learned potentials"}, "values": {"stable_charges": null, "transition_levels": null, "formation_energy_with_fermi_level_at_valence_band_top_eV": null, "formation_energy_with_fermi_level_in_mid_gap_eV": null}, "ground_state": {"method": "r²SCAN", "program": "our DFT code", "energy_above_hull_meV_per_atom": 0, "magnetic_order": "none"}, "notes_on_the_results": {"notes": ["Charges from +1 to −3 were calculated, in a supercell of 75 atoms whose images lie 11.3 Å apart. There, at one mean-value k-point, away from Γ, VASP relaxed 20 defect structures with PBEsol, and then, with r²SCAN, the best at each charge that the defect held. A relaxation stops, often at its first step in the second functional, once it is predicted to gain under 4 meV more in the first or 8 meV in the second, and that gain is counted. One that runs out of steps may have up to 50 meV left. The size correction (after Kumagai and Oba) uses a static permittivity of 19 to 47 by axis. Of three sites it is on the one that is lowest at a charge of +1, by 0.26 and 0.54 eV in PBEsol. Its other charges were started only there, and on another site its levels may differ.", "The defect's levels aren't settled, since at a charge of −1, −2 and −3 a run didn't finish or didn't settle.", "The study goes on without counting those runs of the defect, so none of the numbers below is settled. That leaves no calculated state at a charge of −2 and −3, though one there may be stable. It may lie far lower, so any formation energy below may be far too high, and any charge beyond those that were calculated is a guess. As the Fermi level rises through the gap, the defect's charge goes from +1 to 0. (+1/0) lies 2.30 eV above the valence-band top and 1.82 eV below the conduction-band bottom. A missing state could only deepen the donor level.", "At a charge of +1, it has 6 O at 2.20 to 2.54 Å, where Bi had 5 O at 2.24 to 2.40 Å. At a charge of 0, with one unpaired electron and 97% of the atoms' spin on one Ce, it has 8 O at 2.35 to 2.80 Å, where Bi had 5 O at 2.24 to 2.40 Å, and lies 0.3 Å off the site.", "Formation energy, not settled: 0.25 eV with the Fermi level in mid-gap (−1.80 eV at the valence-band top and 0.50 eV at the conduction-band bottom), under the conditions of growth that favour the defect most, with chemical potentials, counted from the elements at 0 K, of −6.77 eV for Ce and 0.00 eV for Bi, in equilibrium with elemental Bi, solid HfO₂ from the Materials Project, solid CeO₂ from the Materials Project and solid CePO₄ from the Materials Project. Where the energy is below zero, the defect would form until it had moved the Fermi level.", "At a charge of 0 the defect can capture a hole from the valence-band top, which frees 2.30 eV. Its luminescence isn't settled, since its levels aren't, so these numbers are only for information. The atoms then move, by 3.4 amu^½ Å in mass-weighted distance, and give 0.92 eV to phonons, so the emission peaks at 1.38 eV. Of that relaxation, 0.38 eV is the correction for the cell's size, mostly for the ions' polarisation beyond it. The motion and its forces are only those within the cell. By the forces that set off that motion, the phonons' mean energy is 52 meV, and so the Huang–Rhys factor is 18. That makes the band 0.52 eV wide at half its height in the cold, and 0.59 eV at 300 K. The two states' parabolas cross 0.52 eV up, which is the classical barrier to capture without light. Any error in HSE06's gap passes into these energies.", "At a charge of −1, −2 and −3 at least one starting structure didn't settle, or rearranged the whole cell, and is left out. Where Ce has a partly filled d or f shell, its levels are less sure, since r²SCAN misplaces such a shell. Spin–orbit coupling is left out, though it is strong in the f shell of Ce. At a charge of −1 the extra electrons spread widely from each of the search's usual starting structures that settled in PBEsol, whose conduction band lies too low. So four distorted starting structures were relaxed again at a k-point where that band lies 0.42 eV higher. None gave a settled structure with those electrons localised in the gap. A DX centre isn't ruled out.", "The remaining notes are on the crystal's structure and ground state.", "Without spin–orbit coupling, a wide gap in r²SCAN of an oxide of Bi is typically within about 10% of the measured edge of absorption."]}, "run_times": {"this_property": ["Our DFT code, r²SCAN single point (25 atoms, 24 k-points): 18 s on 4 vCPUs (AMD EPYC).", "Our DFT code, HSE06 single point with band energies (25 atoms, 24 k-points, bands at 1 k-point): 2.7 min on 16 vCPUs (AMD EPYC).", "Our DFT code, r²SCAN single point with band energies (25 atoms, 72 k-points, bands at 4 k-points): 15 s on 16 vCPUs (AMD EPYC).", "Our DFT code, r²SCAN DFPT Γ-point phonons, permittivity and Born charges with their ground state (25 atoms, 24 k-points, further k-points of its own for the field's response): 1.8 min on 16 vCPUs (AMD EPYC).", "Our DFT code, r²SCAN DFPT Γ-point phonons with their ground state (25 atoms, 120 k-points): 4.3 min on 16 vCPUs (AMD EPYC).", "pydefect, finite-size charge corrections, 20 runs: 2 to 3 s each on 4 vCPUs, summing to 46 s.", "Its runs, timed or not, include those on the perfect crystal, and any on an element, but not those behind its hull of competing phases."]}}